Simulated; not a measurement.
{"material": "Fm-3m HfN(100) on Pm-3m TbMg(110)", "family": "joints between two conductors", "design": {"substrate": "TbMg", "film": "HfN", "fit": 1}, "method": "One abrupt interface between two stoichiometric slabs in vacuum, at 0 K, with the film strained to the substrate. Indices are on the axes of each space group's standard setting. Each crystal was relaxed beforehand in r²SCAN+rVV10 in VASP. The learned potential PET-MAD ranked its faces and endings, and with D3 chose the arrangement, and but for magnetic metals and some other magnets set the film's thinning and inner displacements and each slab's far face, which DFT holds as they are. r²SCAN+rVV10 in our DFT code (PAW, 480 eV, dipole correction) relaxed up to 6 Å on each side of the interface, and the same atoms of each slab alone, for up to three pairs of endings. The values are those of the pair with the highest work of separation less the cost of its two cuts, which is the potential's less what the bare slabs gain in DFT.", "check_against_measurements": {"summary": "The works were compared with published values for 30 pairs. The 6 pairs of solid elements, whose values rest on estimated surface energies, were 0.27 J/m² off (root mean square), but the 24 of a metal on a carbide, nitride or boride, mostly measured as liquid drops and then raised by 28% (the median by which the solid metals' calculated surface energies exceed their liquids' measured surface tensions), were 1.3 J/m² too high on average, and their differences hardly beat predicting none (1.15 against 1.26 J/m²). The work functions of 41 faces, nearly all of elements, were 0.31 eV off, and 0.11 eV too low on average. Works between other compounds, and the distance, are unchecked. About a fifth of the library was added after this comparison: most of its magnets, ordered alloys and semimetals, every crystal of over 24 atoms, and those with Pr, Nd or a noble gas.", "properties": {"work of separation": {"bar": "missed, with an error in a change of 1.18 J/m², against a bar of 0.45 and 1.44 for predicting no change", "least_change_taken_as_resolved": "1.45 J/m²"}, "contact potential": {"bar": "missed, with an error in a change of 0.41 eV, against a bar of 0.30 and 0.82 for predicting no change", "least_change_taken_as_resolved": "0.45 eV"}}}, "known_limit": "Where our DFT code holds a lanthanide's 4f shell in the core, it uses pslibrary's PAW files with an added f projector. That projector was set by agreement with VASP, so a repeat in VASP isn't wholly independent.", "warnings": ["The 4f electrons of Tb are held in the core, as for a trivalent atom, by pslibrary's PAW files with an added f projector that was set by agreement with VASP.", "Nothing tests how far the two crystals would react in time, or whether this interface could be grown. Other faces, endings or oxygen contents can give very different values."], "substrate": {"formula": "TbMg", "space_group": "Pm-3m", "lattice_lengths_A": [3.788, 3.788, 3.788], "face": "(110)", "cells_in_the_ending": 1, "outer_planes_before_relaxing": "TbMg, TbMg at 2.7 Å", "on_the_relaxed_bare_face": "each element's outermost atom lies at a depth of 0.0 Å for Mg and 0.2 Å for Tb", "bare_work_function_eV": 3.68}, "film": {"formula": "HfN", "space_group": "Fm-3m", "lattice_lengths_A": [4.514, 4.514, 4.514], "face": "(100)", "cells_in_the_ending": 1, "outer_planes_before_relaxing": "HfN, HfN at 2.3 Å", "on_the_relaxed_bare_face": "each element's outermost atom lies at a depth of 0.0 Å for N and 0.2 Å for Hf", "note": "The lattice lengths are the unstrained crystal's, and the bare levels the strained film's.", "bare_work_function_eV": 2.18}, "fit": "6 cells of HfN(100) on 3 of TbMg(110), with [011] along [1-11], in 60.9 Å² and 102 atoms; the film is strained by +2.8% and −3.1% in the plane and +0.2% along its normal", "values": {"work_of_separation_J_per_m2": 2.36, "shortest_distance_across_A": 2.35, "contact_potential_eV": -1.5}, "standard_errors": {}, "definitions": {"work_of_separation_J_per_m2": "The energy to part the interface into two relaxed slabs, with the film still strained.", "shortest_distance_across_A": "The shortest distance between an atom of the substrate and one of the film.", "contact_potential_eV": "The film's work function less the substrate's, on the bare faces that join."}, "search": ["the learned potential PET-MAD, with D3's dispersion, relaxed 32 placings, and has a work of separation of 2.17 J/m² for this one", "TbMg ends, before relaxing and in one cell of its face, in TbMg, TbMg at 2.7 Å", "HfN ends, before relaxing and in one cell of its face, in HfN, HfN at 2.3 Å", "the potential has no spin, and was given Y in place of Tb"], "other_endings": [], "bonding": "shortest distance across 2.35 Å (N–Mg, the film's atom first); contacts within 1.17 times their covalent radii and 0.7 Å of both atoms' shortest: N–Mg 4.9 per nm² at 2.35–2.40 Å, N–Tb 4.9 per nm² at 2.57–2.58 Å", "structure": {"cell_A": [[3.788, 5.358, 0.0], [-7.577, 5.358, 0.0], [0.0, 0.0, 38.4]], "symbols": "Tb Mg Tb Mg Tb Mg Tb Mg Tb Mg Tb Mg Tb Mg Tb Mg Tb Mg Tb Mg Tb Mg Tb Mg Tb Mg Tb Mg Tb Mg Hf N Hf N Hf N Hf N Hf N Hf N Hf N Hf N Hf N Hf N Hf N Hf N Hf N Hf N Hf N Hf N Hf N Hf N Hf N Hf N Hf N Hf N Hf N Hf N Hf N Hf N Hf N Hf N Hf N Hf N Hf N Hf N Hf N Hf N Hf N Hf N", "substrate_atoms": 30, "positions_from_the_learned_potential_A": [[-3.79, 5.35, 7.05], [-1.9, 8.03, 6.89], [-3.79, 8.04, 9.56], [-1.89, 5.36, 9.65], [-3.79, 5.36, 12.28], [-1.89, 8.04, 12.28], [-3.86, 7.87, 14.94], [-1.68, 5.44, 15.03], [-3.79, 5.36, 17.58], [-1.91, 8.04, 17.84], [-3.79, 10.7, 7.05], [-5.68, 8.03, 6.89], [-0.0, 2.68, 9.56], [-5.68, 5.36, 9.65], [0.0, 0.0, 12.28], [1.89, 2.68, 12.28], [0.0, 2.7, 15.0], [-5.91, 5.29, 15.04], [3.23, 4.6, 17.61], [1.31, 1.93, 17.87], [-0.0, 5.35, 7.05], [-1.9, 2.67, 6.89], [-0.0, 8.04, 9.56], [1.89, 5.36, 9.65], [0.0, 5.36, 12.28], [-1.89, 2.68, 12.28], [-3.73, 2.86, 14.94], [1.9, 5.38, 14.76], [0.52, 6.11, 17.61], [-1.34, 3.41, 17.87], [-1.27, 3.57, 31.32], [-3.48, 3.13, 31.51], [-3.49, 3.13, 29.15], [-1.27, 3.57, 29.18], [-1.28, 3.58, 26.9], [-3.49, 3.13, 26.9], [-3.49, 3.13, 24.65], [-1.28, 3.57, 24.66], [-1.28, 3.56, 22.41], [-3.49, 3.12, 22.36], [-3.5, 3.1, 20.11], [-1.27, 3.54, 20.18], [1.25, 1.79, 31.32], [-0.96, 1.34, 31.51], [-0.96, 1.34, 29.15], [1.25, 1.79, 29.18], [1.25, 1.79, 26.9], [-0.96, 1.34, 26.9], [-0.96, 1.34, 24.65], [1.25, 1.79, 24.66], [1.25, 1.79, 22.41], [-0.96, 1.33, 22.37], [-0.96, 1.33, 20.13], [1.25, 1.81, 20.18], [-3.8, 5.36, 31.32], [-6.01, 4.91, 31.51], [-6.01, 4.91, 29.15], [-3.8, 5.36, 29.18], [-3.8, 5.36, 26.9], [-6.01, 4.91, 26.9], [-6.01, 4.91, 24.65], [-3.8, 5.36, 24.64], [-3.8, 5.36, 22.37], [-6.01, 4.91, 22.37], [-6.0, 4.93, 20.12], [-3.8, 5.35, 20.09], [0.62, 6.25, 31.32], [-1.59, 5.81, 31.51], [-1.59, 5.81, 29.15], [0.62, 6.25, 29.18], [0.62, 6.25, 26.9], [-1.59, 5.81, 26.9], [-1.6, 5.8, 24.65], [0.62, 6.25, 24.65], [0.61, 6.25, 22.38], [-1.6, 5.8, 22.37], [-1.6, 5.78, 20.12], [0.59, 6.25, 20.12], [3.15, 4.47, 31.32], [0.94, 4.02, 31.51], [0.93, 4.02, 29.15], [3.15, 4.47, 29.18], [3.14, 4.47, 26.9], [0.93, 4.02, 26.9], [0.93, 4.02, 24.65], [3.14, 4.46, 24.65], [3.15, 4.46, 22.38], [0.93, 4.02, 22.37], [0.94, 4.02, 20.13], [-4.41, 9.82, 20.12], [-1.91, 8.04, 31.32], [-4.12, 7.59, 31.51], [-4.12, 7.59, 29.15], [-1.91, 8.04, 29.18], [-1.91, 8.04, 26.9], [-4.12, 7.59, 26.9], [-4.12, 7.59, 24.65], [-1.91, 8.04, 24.67], [-1.91, 8.04, 22.42], [-4.12, 7.59, 22.36], [-4.1, 7.61, 20.11], [-1.91, 8.04, 20.21]], "relaxed_positions_A": [[-3.79, 5.35, 7.05], [-1.9, 8.03, 6.89], [-3.79, 8.04, 9.56], [-1.89, 5.36, 9.65], [-3.79, 5.36, 12.28], [-1.89, 8.04, 12.28], [-3.84, 7.85, 14.95], [-1.69, 5.44, 15.03], [-3.8, 5.36, 17.51], [-1.9, 8.04, 17.81], [-3.79, 10.7, 7.05], [-5.68, 8.03, 6.89], [-0.0, 2.68, 9.56], [-5.68, 5.36, 9.65], [0.0, 0.0, 12.28], [1.89, 2.68, 12.28], [0.0, 2.69, 14.98], [-5.9, 5.29, 15.03], [3.24, 4.62, 17.56], [1.32, 1.93, 17.84], [-0.0, 5.35, 7.05], [-1.9, 2.67, 6.89], [-0.0, 8.04, 9.56], [1.89, 5.36, 9.65], [0.0, 5.36, 12.28], [-1.89, 2.68, 12.28], [-3.75, 2.87, 14.95], [1.9, 5.37, 14.76], [0.52, 6.09, 17.55], [-1.35, 3.41, 17.84], [-1.27, 3.57, 31.31], [-3.48, 3.12, 31.5], [-3.48, 3.12, 29.15], [-1.27, 3.57, 29.17], [-1.27, 3.57, 26.9], [-3.48, 3.12, 26.9], [-3.49, 3.13, 24.63], [-1.28, 3.57, 24.66], [-1.28, 3.56, 22.39], [-3.49, 3.12, 22.34], [-3.5, 3.11, 20.08], [-1.27, 3.54, 20.19], [1.25, 1.78, 31.31], [-0.96, 1.34, 31.5], [-0.96, 1.34, 29.15], [1.25, 1.78, 29.17], [1.25, 1.78, 26.9], [-0.96, 1.34, 26.9], [-0.96, 1.34, 24.63], [1.25, 1.78, 24.66], [1.25, 1.79, 22.39], [-0.96, 1.33, 22.34], [-0.96, 1.33, 20.11], [1.24, 1.81, 20.19], [-3.8, 5.36, 31.31], [-6.01, 4.91, 31.5], [-6.01, 4.91, 29.15], [-3.8, 5.36, 29.17], [-3.8, 5.36, 26.9], [-6.01, 4.91, 26.9], [-6.01, 4.91, 24.63], [-3.8, 5.35, 24.65], [-3.8, 5.35, 22.36], [-6.01, 4.91, 22.33], [-6.0, 4.92, 20.08], [-3.8, 5.35, 20.09], [0.62, 6.25, 31.31], [-1.59, 5.8, 31.5], [-1.59, 5.8, 29.15], [0.62, 6.25, 29.17], [0.62, 6.25, 26.9], [-1.59, 5.8, 26.9], [-1.59, 5.8, 24.63], [0.62, 6.25, 24.65], [0.61, 6.24, 22.37], [-1.59, 5.8, 22.33], [-1.6, 5.79, 20.08], [0.6, 6.25, 20.12], [3.15, 4.46, 31.31], [0.94, 4.02, 31.5], [0.94, 4.02, 29.15], [3.15, 4.46, 29.17], [3.15, 4.46, 26.9], [0.94, 4.02, 26.9], [0.93, 4.01, 24.63], [3.14, 4.46, 24.65], [3.15, 4.46, 22.37], [0.94, 4.02, 22.34], [0.94, 4.02, 20.11], [-4.41, 9.82, 20.12], [-1.9, 8.03, 31.31], [-4.11, 7.59, 31.5], [-4.12, 7.59, 29.15], [-1.9, 8.03, 29.17], [-1.91, 8.03, 26.9], [-4.12, 7.59, 26.9], [-4.12, 7.58, 24.63], [-1.91, 8.03, 24.66], [-1.91, 8.03, 22.39], [-4.11, 7.59, 22.34], [-4.1, 7.6, 20.08], [-1.91, 8.03, 20.21]], "largest_force_eV_per_A": 0.018}, "run_times": ["structure search with the learned potential PET-MAD and D3 (102 atoms): 130 s on 16 vCPUs (AMD EPYC).", "r²SCAN+rVV10 relaxation of a slab in our DFT code, 3 runs (30 to 102 atoms): 26 to 424 s each on 16 vCPUs (AMD EPYC, Intel Xeon).", "r²SCAN+rVV10 single point of a slab in our DFT code, 3 runs (30 to 102 atoms): 48 to 347 s each on 16 vCPUs (AMD EPYC, Intel Xeon)."]}